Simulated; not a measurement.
{"material": "amorphous As₃₁Ge₂₂Te₄₇", "nominal_atomic_percent": {"As": 31.0, "Ge": 22.0, "Te": 47.0}, "how_its_cells_were_made": "A learned potential (a NEP) cooled 6 melts of about 100 atoms (starting temperature 1200 K) at 0.7 K/ps, under 0.3 GPa, and another, PET-MAD, annealed them. VASP, in r²SCAN+rVV10 without spin, then relaxed each glass's atoms and volume at 0 K. The melts were cooled under a load, which was chosen to bring six trial glasses near their measured densities. So fast a quench leaves more disorder than a real glass has, and the composition may really crystallise or unmix.", "cell": "Number 5 of 6. One cell's values scatter about the glass's.", "atoms_in_the_cell": {"As": 30, "Ge": 22, "Te": 46}, "structure": {"method": "A learned potential's quench, last relaxed in r²SCAN+rVV10 by our DFT code.", "cubic_cell_side_angstrom": 14.471, "positions_angstrom": {"As": [[2.38, 9.91, 8.33], [12.18, 2.71, 8.7], [6.86, 5.01, 12.12], [8.37, 0.35, 4.14], [9.23, 3.01, 6.33], [6.4, 7.25, 11.1], [12.94, 0.87, 14.46], [11.55, 0.35, 6.59], [4.64, 9.07, 8.78], [10.47, 8.27, 8.27], [9.7, 4.04, 0.41], [11.52, 6.4, 2.24], [8.03, 8.87, 8.23], [13.75, 8.39, 7.08], [11.54, 9.07, 10.48], [4.15, 7.0, 10.02], [1.82, 4.6, 2.35], [10.31, 14.21, 2.8], [5.35, 12.04, 14.25], [13.32, 11.86, 4.36], [9.07, 0.48, 6.52], [13.73, 8.24, 9.61], [2.46, 7.81, 11.65], [3.66, 9.7, 12.66], [11.7, 2.79, 6.27], [5.67, 0.59, 12.52], [3.76, 13.47, 12.92], [1.1, 12.58, 3.69], [11.43, 4.47, 13.15], [1.17, 9.62, 10.51]], "Ge": [[7.99, 10.36, 6.22], [1.73, 1.99, 12.83], [12.29, 5.13, 8.83], [7.54, 12.73, 9.55], [12.91, 0.33, 12.03], [7.34, 6.8, 6.96], [3.81, 1.71, 4.11], [10.19, 11.78, 2.9], [12.39, 11.36, 10.02], [4.27, 4.82, 7.22], [10.57, 0.35, 11.19], [12.25, 14.11, 4.37], [8.71, 8.28, 2.97], [3.98, 0.92, 8.17], [0.58, 8.28, 1.39], [4.06, 2.42, 12.12], [8.16, 5.79, 14.12], [13.13, 3.37, 0.05], [4.81, 10.57, 10.69], [1.53, 2.15, 4.96], [11.7, 6.67, 14.25], [6.87, 4.87, 4.04]], "Te": [[3.95, 10.76, 1.74], [13.97, 11.94, 8.14], [1.76, 7.64, 7.16], [2.83, 6.99, 1.81], [4.56, 4.7, 13.3], [7.95, 2.3, 13.91], [5.33, 2.46, 6.14], [2.05, 12.85, 6.14], [9.4, 14.31, 13.51], [9.54, 7.82, 13.34], [2.14, 10.31, 4.54], [5.76, 14.26, 1.18], [0.97, 4.32, 13.71], [5.1, 6.84, 5.56], [6.51, 12.32, 7.18], [13.75, 8.1, 13.6], [6.57, 0.67, 10.02], [6.79, 6.59, 1.82], [12.81, 4.1, 2.56], [7.27, 11.03, 11.46], [0.28, 1.61, 10.69], [4.32, 13.69, 3.54], [5.76, 8.41, 13.41], [9.09, 2.89, 3.69], [1.7, 4.74, 5.03], [13.26, 8.07, 3.28], [6.69, 4.87, 8.56], [9.95, 6.04, 9.52], [3.28, 12.69, 10.4], [12.56, 11.62, 1.77], [9.81, 2.48, 9.84], [9.11, 6.17, 5.12], [13.34, 12.21, 12.34], [12.87, 5.99, 6.47], [14.19, 5.82, 10.45], [14.19, 1.17, 3.31], [6.64, 9.71, 4.11], [10.24, 12.93, 9.3], [4.19, 3.25, 2.05], [8.46, 10.82, 1.2], [10.51, 11.4, 13.74], [1.31, 10.78, 0.81], [10.43, 10.78, 5.38], [1.01, 0.2, 0.08], [3.52, 3.15, 9.7], [1.21, 1.06, 7.24]]}}, "density": {"method": "The volume that VASP's r²SCAN+rVV10 gave after the learned potential's quench.", "known_error": "It was about 4% under the measured density in 32 chalcogenide glasses and films.", "g_per_cm3": 5.32}, "thermal_conductivity": {"method": "Calculated by the harmonic theory of Allen and Feldman, in r²SCAN+rVV10 without spin, by our plane-wave PAW DFT code. That relaxed the cell's atoms again at its volume, to 0.003 eV/Å, and found its force constants by perturbation theory, at 300 eV and Γ. They were interpolated to 4×4×4 wavevectors, with the long-ranged forces of the Born charges. A mode's diffusivity sums its couplings to the others by the heat flux, and we gave that sum's delta function a Gaussian's standard deviation of 0.35 meV, which is four spacings of the lower half of the modes. The modes have Bose–Einstein statistics, and the structure is frozen at every temperature. Anharmonicity, the long free paths of sound waves, any electrons' heat and a film's interfaces are left out.", "known_error": "It usually reads low, and it failed its check on changes. For about 35 chalcogenide glasses and films at room temperature, it gave a median of about 0.75 of the measured value, and 0.6 to 1.15 for eight in ten. Most bulk selenides read about 0.7, as did Ge₂Sb₂Te₅, the best-measured film, while one laboratory's films and two Te-rich glasses mostly read high. It followed the changes among bulk Ge–Ga–Se glasses, but among like tellurides it did worse than assuming none. Other temperatures are unchecked, and many such glasses soften or crystallise below 600 K.", "at_300_k_w_per_m_k": 0.146, "along_x_y_and_z_at_300_k_w_per_m_k": [0.138, 0.16, 0.141], "by_temperature_w_per_m_k": {"100 K": 0.135, "150 K": 0.141, "200 K": 0.144, "250 K": 0.145, "300 K": 0.146, "400 K": 0.147, "500 K": 0.147, "600 K": 0.147}}, "dielectric_response": {"method": "Perturbation theory in r²SCAN+rVV10 by our DFT code, on one shifted k-point, with the ions' part from the harmonic modes at Γ. One soft mode can dominate that part in a cell.", "known_error": "These weren't checked against measurements, and defect levels in a quenched cell's gap can inflate them. In 99 chalcogenide cells the electronic constant was a median 6% above that of a method in VASP, and the static one 9%. In this cell, the program warned that the k-points may be too few for this response.", "electronic_dielectric_constant": 15.1, "static_dielectric_constant": 23.2, "mean_born_charges_e": {"As": 0.23, "Ge": 2.0, "Te": -1.11}}, "run_times": ["r²SCAN+rVV10 relaxation, perturbation theory with a field and Allen–Feldman sums in our DFT code (98 atoms): 932 s on 16 vCPUs (AMD EPYC)."]}